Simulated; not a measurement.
{"formula": "K3PaSi2O8", "space_group": "P-3m1", "property": "orbital make-up of the electronic states", "method": {"name": "r²SCAN, with Löwdin's projections of the states", "program": "our DFT code", "known_error": "In our tests on 61 crystals, our DFT code and VASP agreed within 0.05 eV on a centre and 1 point on a share nine times in ten, but another choice of orbitals often changes a share by 10 to 60% of itself, and typically moves a centre by 0.1 eV, or by 0.3 for an early metal's d and 0.7 for a metal's p."}, "notes": ["Our DFT code projects the states on free atoms' orbitals, made orthogonal by Löwdin's method, and our own script averages over energy, so counts and shares are approximate.", "A shell's centre is the mean energy of the middle 80% of its filled states, over all its element's atoms, and its marks are the means around their 10% and 90% points. Its count includes its share of the bonds, so a formally empty shell has one too.", "What a shell has below the lowest energy that is counted, as in the 2s bands of N, O and F, is left out, so its count can be short.", "Energies are from the valence-band top, and states are counted down to −12 eV, or −17 for K 3p. A shell may have gaps between its marks, so its centre is a mean and needn't be a level. Weight in a distant band can pull a mark far out, and the centre too.", "In reality the 5f states of Pa are much changed by spin–orbit coupling and by correlation, which are left out, so their figures are only a rough guide.", "The shares of the highest filled and the lowest empty state are means over any states that are degenerate with them. Those within 0.3 eV can differ, since a flatter band nearby can outweigh that state.", "The rest of the states lies in shells that aren't named, such as most elements' outer s, or in no orbital, as between the atoms. Most metals' empty p shells aren't projected on, so their neighbours' counts and shares take in part of that weight.", "The d shell of Pa is wide enough to take in part of the neighbours' states, so its weight in the filled states can be too high.", "The remaining notes are on the crystal's structure and ground state.", "Few compounds of Pa have been made, so a missing competing phase is likelier than usual.", "Where empty 5f levels set the gap, that in r²SCAN can be far narrower than a hybrid functional's, and we haven't tested it against measurement.", "With spin–orbit coupling a gap in r²SCAN is usually too narrow, so it needn't be nearer the real one than the gap without."], "structure": {"cell": {"a": 5.672, "c": 8.123}, "sites": [["K", "1a", 0, 0, 0], ["K", "2d", "1/3", "2/3", 0.2341], ["Pa", "1b", 0, 0, 0.5], ["Si", "2d", "1/3", "2/3", 0.7356], ["O", "2d", "1/3", "2/3", 0.9288], ["O", "6i", 0.1775, 0.8225, 0.6584]], "relaxed_in": "r²SCAN", "starting_structure": "a calculated one from the Alexandria database"}, "values": {"filled_shells": {"K 3p": {"electrons_per_atom": 6.0, "centre_eV": -12.25, "lower_mark_eV": -12.6, "upper_mark_eV": -12.0}, "Pa 6d": {"electrons_per_atom": 1.7, "centre_eV": -3.98, "lower_mark_eV": -6.5, "upper_mark_eV": -2.4}, "Pa 5f": {"electrons_per_atom": 1.5, "centre_eV": -2.91, "lower_mark_eV": -4.6, "upper_mark_eV": -1.2}, "Si 3p": {"electrons_per_atom": 0.9, "centre_eV": -3.82, "lower_mark_eV": -5.7, "upper_mark_eV": -1.2}, "O 2p": {"electrons_per_atom": 5.0, "centre_eV": -2.49, "lower_mark_eV": -5.2, "upper_mark_eV": -0.4}}, "shares_within_0.3_eV_of_the_valence_band_top_percent": {"O 2p": 93, "Si 3p": 2, "Pa 5f": 2, "the rest": 3}, "shares_within_0.3_eV_of_the_conduction_band_bottom_percent": {"Pa 5f": 100}, "shares_of_the_highest_filled_state_percent": {"O 2p": 95, "Si 3p": 1, "Pa 5f": 1, "the rest": 3}, "shares_of_the_lowest_empty_state_percent": {"Pa 5f": 99}}, "ground_state": {"method": "r²SCAN", "program": "our DFT code", "energy_above_hull_meV_per_atom": 39, "magnetic_order": "none"}, "notes_on_the_results": {"notes": ["The highest energy at which K 3p holds most of the states is −11.94 eV, and the next band begins 4.75 eV above that."]}, "run_times": {"this_property": ["Our DFT code, r²SCAN single point with density of states (14 atoms, 75 k-points, 847-point k-mesh for the density of states): 11 s on 16 vCPUs (Intel Xeon)."]}}